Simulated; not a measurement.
{"formula": "RbPaS3", "space_group": "Pm-3m", "property": "point defect", "of": {"defect": "Pa on Rb's site"}, "method": {"name": "r²SCAN+rVV10 supercell at one k-point, searched from several starting structures in PBEsol, corrected for its size, and set against HSE06's band edges", "program": "VASP 6.6.1, with our DFT code for the band edges and the permittivity, and pydefect 0.10.1 for the correction"}, "notes": ["Charges from +4 to 0 were calculated, in a supercell of 50 atoms whose images lie 11.7 Å apart. There, at one mean-value k-point, away from Γ, VASP relaxed 21 defect structures with PBEsol, and then, with r²SCAN+rVV10, the best at each charge that the defect held. A relaxation stops, often at its first step in the second functional, once it is predicted to gain under 4 meV more in the first or 8 meV in the second, and that gain is counted. One that runs out of steps may have up to 50 meV left. The size correction (after Kumagai and Oba) uses a static permittivity of 26.", "Each charge's spin was chosen at a k-point that splits degenerate levels, and in PBEsol unless another came close there, so a higher one may be the true one. Only the nearest neighbours are listed, so longer bonds may be left out.", "The remaining notes are on the crystal's structure and ground state.", "Few compounds of Pa have been made, so a missing competing phase is likelier than usual.", "The gap in r²SCAN+rVV10 is typically 20 to 30% too narrow, by our tests.", "With spin–orbit coupling a gap in r²SCAN+rVV10 is usually too narrow, so it needn't be nearer the real one than the gap without."], "caution": "Some of these results are doubtful; see the notes after them.", "structure": {"cell": {"a": 5.238}, "sites": [["Rb", "1a", 0, 0, 0], ["Pa", "1b", 0.5, 0.5, 0.5], ["S", "3c", 0, 0.5, 0.5]], "relaxed_in": "r²SCAN+rVV10", "starting_structure": "a calculated one from the Open Quantum Materials Database"}, "values": {"stable_charges": null, "transition_levels": null, "formation_energy_with_fermi_level_at_valence_band_top_eV": null, "formation_energy_with_fermi_level_in_mid_gap_eV": null}, "ground_state": {"method": "r²SCAN+rVV10", "program": "our DFT code", "energy_above_hull_meV_per_atom": 0, "magnetic_order": "none"}, "notes_on_the_results": {"notes": ["The band edges are HSE06's, by our DFT code, 2.1 eV apart. Aligned by the mean electrostatic potential, HSE06's valence-band top lies 0.27 eV below r²SCAN+rVV10's, and its conduction-band bottom 0.33 eV above r²SCAN+rVV10's, whose gap is 1.52 eV with the supercell's settings. These values leave out spin–orbit coupling, which narrows the ground state's gap by 0.28 eV. Unless it is said below, a deep level stays put while those edges move, so its depth changes by that edge's shift.", "The defect's levels aren't settled, since at a charge of +2 and 0 a run didn't finish or didn't settle.", "The study goes on without counting those runs of the defect, so none of the numbers below is settled. As the Fermi level rises through the gap, the defect's charge goes from +4 to +3, then +1, then 0. (+4/+3) lies 0.23 eV above the valence-band top and 1.89 eV below the conduction-band bottom. (+3/+1) lies 1.28 eV above the valence-band top and 0.84 eV below the conduction-band bottom. It takes more than one electron at once, but there the charge +2 lies 0.07 eV higher, so near that a negative U isn't shown. (+1/0) lies 1.71 eV above the valence-band top and 0.41 eV below the conduction-band bottom.", "At a charge of +4, it has 8 S at 2.81 to 2.93 Å, where Rb had 12 S at 3.70 Å (of which 4 S are now 4.74 to 4.78 Å away), and lies 1.1 Å off the site, and 4 S atoms have moved 0.9 to 1.0 Å towards the defect's site. At a charge of +3, with one unpaired electron and 72% of the atoms' spin on one Pa, it has 8 S at 2.88 to 2.98 Å, where Rb had 12 S at 3.70 Å (of which 4 S are now 4.74 to 4.77 Å away), and lies 1.1 Å off the site, and 4 S atoms have moved 0.9 Å towards the defect's site. At a charge of +1, with three unpaired electrons and 40% of the atoms' spin on one Pa, it has 8 S at 2.85 to 3.10 Å, where Rb had 12 S at 3.70 Å (of which 4 S are now 4.85 to 4.89 Å away), and lies 1.2 Å off the site, and 4 S atoms have moved 0.8 to 0.9 Å towards the defect's site. At a charge of 0, with two unpaired electrons and 40% of the atoms' spin on one Pa, it has 8 S at 2.84 to 3.12 Å, where Rb had 12 S at 3.70 Å (of which 4 S are now 4.90 to 4.93 Å away), and lies 1.2 Å off the site, and 4 S atoms have moved 0.8 to 0.9 Å towards the defect's site.", "Formation energy, not settled: 1.23 eV with the Fermi level in mid-gap (−2.19 eV at the valence-band top and 2.32 eV at the conduction-band bottom), under the conditions of growth that favour the defect most, with chemical potentials, counted from the elements at 0 K, of −2.99 eV for Pa and −1.69 eV for Rb, in equilibrium with solid RbPa₂S₅ from OQMD and solid Rb₂Pa₂S₅ from Alexandria. Under the conditions that favour it least, it costs 2.70 eV more. Where the energy is below zero, the defect would form until it had moved the Fermi level.", "At a charge of +2 the defect can capture a hole from the valence-band top, which frees 1.35 eV. Its luminescence isn't settled, since its levels aren't, so these numbers are only for information. The atoms then move, by 1.6 amu^½ Å in mass-weighted distance, and give 0.27 eV to phonons, so the emission peaks at 1.09 eV. Of that relaxation, 0.18 eV is the correction for the cell's size, mostly for the ions' polarisation beyond it. The motion and its forces are only those within the cell. By the forces that set off that motion, the phonons' mean energy is 34 meV, and so the Huang–Rhys factor is 7.9. That makes the band 0.22 eV wide at half its height in the cold, and 0.30 eV at 300 K. The two states' parabolas cross 1.1 eV up, which is the classical barrier to capture without light. Any error in HSE06's gap passes into these energies. This capture is at the level (+3/+2), 1.35 eV above the valence-band top and 0.77 eV below the conduction-band bottom. That isn't among the levels above, since the state at a charge of +2 misses being stable by 0.07 eV where it comes nearest. In that state, it has 8 S at 2.85 to 3.00 Å, where Rb had 12 S at 3.70 Å (of which 4 S are now 4.81 to 4.87 Å away), and lies 1.1 Å off the site, and 4 S atoms have moved 0.9 to 1.0 Å towards the defect's site.", "At a charge of +2 and 0 at least one starting structure didn't settle, or rearranged the whole cell, and is left out. Where Pa has a partly filled d or f shell, its levels are less sure, since r²SCAN misplaces such a shell. The spin isn't settled, since with one unpaired electron the charge of +1 lies only about 0.02 eV higher than with three. Much of the conduction-band bottom lies on Pa, whose 5f levels r²SCAN+rVV10 misplaces, so the defect's levels are less sure than usual. No run was made at a negative charge, since the search stops where PBEsol shows no level of the defect's own for more electrons, so such a state isn't ruled out. That near the valence-band top, and at so high a charge, (+4/+3) may not lie in the gap at all, given the error of the correction for the cell's size."], "on_the_method": {"known_error": "This sort of defect wasn't checked systematically, but donors' levels deeper than 0.1 eV were 0.4 eV from measured ones on average, and anion vacancies' 0.6 eV; formation energies were 0.5 eV off for Schottky and Frenkel pairs, nearly all in halides, and a like calculation of neutral oxygen vacancies was 0.8 eV off."}}, "run_times": {"this_property": ["Our DFT code, r²SCAN single point, 2 runs (5 atoms): 4 s (54 k-points) and 6 s (256 k-points) on 4 vCPUs (AMD EPYC).", "Our DFT code, r²SCAN single point with band energies, 3 runs (5 atoms): from 4 s (54 k-points, bands at 9 k-points) to 6 s (128 k-points, bands at 4 k-points) on 4 vCPUs, summing to 16 s.", "Our DFT code, HSE06 single point (5 atoms, 54 k-points): 8 s on 16 vCPUs (Intel Xeon).", "Our DFT code, r²SCAN DFPT Γ-point phonons, permittivity and Born charges with their ground state (5 atoms, 5×5×5 k-mesh, 6×6×6 k-mesh for the field's response in a reduced basis, 10×10×10 k-mesh for the sum of the electric susceptibility): 2.3 min on 4 vCPUs (Intel Xeon).", "pydefect, finite-size charge corrections, 22 runs: 1 to 3 s each on 4 vCPUs (AMD EPYC), summing to 45 s.", "Its runs, timed or not, include those on the perfect crystal, and any on an element, but not those behind its hull of competing phases."]}}